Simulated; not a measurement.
{"material": "amorphous Y₀.₇Tb₀.₃O₁.₀₉N₀.₂₇ on 4H-SiC", "family": "amorphous insulators on GaN and silicon carbide", "design": {"channel": "4H-SiC", "host": "Y", "guest": "Tb", "share": 0.3, "nitrogen": 0.2}, "what": "one cell of amorphous Y₀.₇Tb₀.₃O₁.₀₉N₀.₂₇", "formula": "Tb12Y29N11O45", "method": "Quenched from the melt with the learned potential PET-MAD, which also gave the vibrations, and relaxed with its cell in r²SCAN (our DFT code). The gap with vibrations is from one snapshot, so its difference from the gap at rest is noisy. A gap is at Γ. It passes over one filled level for every 20 anions, and up to as many empty ones that are spread over fewer than ten atoms. The optical permittivity is from r²SCAN in VASP.", "check_against_measurements": {"summary": "Barriers for holes were compared with 18 photoemission values from three groups, mostly of simple oxides on GaN. A change of insulator within one group's values was 0.63 eV off, against 1.03 eV for predicting no change, but among the metal oxides alone it was hardly better than predicting no change. Barriers for electrons failed the same check (1.6 eV off, no better than no change), and oxynitrides, the interface's own dipole and the other properties are unchecked.", "properties": {"barrier for holes": {"bar": "missed, with an error in a change of 0.63 eV, where 0.5 was allowed and predicting no change gives 1.03", "least_change_taken_as_resolved": "0.65 eV"}}, "failed": {"barrier for electrons": "an error in a change of 1.63 eV, against a bar of 0.50 and 1.60 for predicting no change"}}, "known_limit": "Against 12 measured cases on GaN and SiC, ten of this method's conduction edges were within about 0.8 eV, as often high as low. MgO's was about 3 eV too low, and that of an oxide of Al and Ti 1.5 eV too high. So a change in the barrier for electrons between insulators was no better than predicting none. Where our DFT code holds a lanthanide's 4f shell in the core, it uses pslibrary's PAW files with an added f projector. That projector was set by agreement with VASP, so a repeat in VASP isn't wholly independent.", "caveats": ["The learned potential treated Tb as Y. DFT has Tb with its 4f shell in the core, so the edges leave out any 4f levels.", "By our own rule, a cell is partly crystallised if its cations' strongest Bragg peak is over half a perfect crystal's. Glassy ones have 0.15 to 0.4 of it, and some lie between.", "The hybrid's gaps of these glasses can miss those of real films by about 2 eV either way. Silica's is 9.9 eV against a measured 8.9 (Afanas'ev and Stesmans, 2000), and MgO's barriers on GaN are 2.3 eV for holes and 0.1 for electrons, against a measured 1.2 and 2.8 (Supardan and colleagues, 2019)."], "quench_ps": 13.8, "partly_crystallised": false, "density_g_cm3": 5.728, "optical_permittivity_zz": 4.312, "gap_ev": {"r2scan": 2.652, "hse06": 3.388, "dielectric_dependent_pbe0": 3.97, "dielectric_dependent_pbe0_with_vibrations": 3.905}, "cations": {"Tb": {"anions_around": 5.667, "median_bond_angstrom": 2.312}, "Y": {"anions_around": 5.517, "median_bond_angstrom": 2.281}}, "largest_force_left_ev_angstrom": 0.032, "structure_from_learned_potential": {"lattice_angstrom": [[11.579, 0.0, 0.0], [0.0, 11.579, 0.0], [0.0, 0.0, 11.579]], "sites_fractional": [["Tb", 0.4727, 0.7056, 0.823], ["O", 0.3279, 0.0657, 0.7404], ["Tb", 0.5806, 0.4102, 0.2824], ["O", 0.3548, 0.6912, 0.4753], ["O", 0.9812, 0.1176, 0.2222], ["O", 0.5716, 0.0371, 0.0567], ["Tb", 0.7275, 0.9328, 0.3776], ["Tb", 0.9087, 0.7488, 0.5335], ["Y", 0.2826, 0.4533, 0.826], ["Y", 0.4985, 0.8943, 0.1771], ["Y", 0.3384, 0.5955, 0.1228], ["Y", 0.6934, 0.8943, 0.6777], ["Y", 0.3995, 0.2264, 0.6621], ["O", 0.1441, 0.8481, 0.7038], ["O", 0.056, 0.0806, 0.7401], ["O", 0.1177, 0.8903, 0.211], ["Y", 0.207, 0.1536, 0.8742], ["O", 0.4259, 0.0464, 0.2621], ["Tb", 0.4096, 0.1691, 0.1129], ["O", 0.8637, 0.6035, 0.3969], ["O", 0.1641, 0.6116, 0.2203], ["N", 0.8751, 0.952, 0.9953], ["O", 0.1886, 0.4431, 0.4397], ["O", 0.2069, 0.4903, 0.0165], ["Y", 0.9596, 0.1216, 0.0362], ["N", 0.9193, 0.5149, 0.9302], ["Y", 0.5605, 0.6972, 0.5227], ["Y", 0.6978, 0.8994, 0.973], ["O", 0.909, 0.6711, 0.156], ["Y", 0.5587, 0.4464, 0.6772], ["O", 0.2673, 0.2425, 0.2186], ["N", 0.3261, 0.0509, 0.995], ["Y", 0.0484, 0.6073, 0.0393], ["N", 0.2307, 0.94, 0.4447], ["O", 0.495, 0.8442, 0.6518], ["Y", 0.4231, 0.9218, 0.4857], ["O", 0.5953, 0.5137, 0.4874], ["O", 0.8613, 0.2544, 0.7143], ["N", 0.5647, 0.2944, 0.1301], ["Y", 0.6923, 0.1576, 0.1285], ["Y", 0.6253, 0.1919, 0.4724], ["O", 0.7301, 0.1176, 0.311], ["Y", 0.3361, 0.1694, 0.3802], ["O", 0.7056, 0.8438, 0.1768], ["Tb", 0.2179, 0.7079, 0.6135], ["O", 0.4257, 0.5223, 0.2667], ["O", 0.0049, 0.1425, 0.4798], ["Tb", 0.8999, 0.2576, 0.3348], ["O", 0.5401, 0.8468, 0.3609], ["O", 0.6518, 0.0331, 0.8177], ["Y", 0.1881, 0.0162, 0.6231], ["N", 0.6708, 0.4267, 0.8404], ["O", 0.4645, 0.0972, 0.5145], ["N", 0.9726, 0.3957, 0.2076], ["O", 0.5923, 0.6273, 0.7011], ["O", 0.8676, 0.5941, 0.6468], ["O", 0.4626, 0.3088, 0.4059], ["Y", 0.708, 0.2303, 0.8166], ["O", 0.3407, 0.7842, 0.1662], ["O", 0.9567, 0.3875, 0.4673], ["O", 0.4904, 0.8427, 0.9513], ["N", 0.4046, 0.2946, 0.8665], ["Y", 0.9387, 0.8545, 0.1454], ["N", 0.7241, 0.7891, 0.5084], ["Y", 0.1102, 0.3214, 0.5634], ["Y", 0.5326, 0.4045, 0.9704], ["Y", 0.9007, 0.0924, 0.6275], ["N", 0.811, 0.2424, 0.9938], ["Tb", 0.2203, 0.768, 0.3295], ["Y", 0.8245, 0.4249, 0.0735], ["O", 0.3793, 0.42, 0.6342], ["Tb", 0.7555, 0.6708, 0.2562], ["O", 0.0921, 0.6939, 0.4635], ["Tb", 0.7775, 0.5953, 0.811], ["O", 0.8908, 0.9012, 0.6743], ["Tb", 0.2188, 0.9019, 0.0507], ["Y", 0.9771, 0.3499, 0.841], ["O", 0.596, 0.2619, 0.648], ["Y", 0.0049, 0.9014, 0.8401], ["N", 0.1412, 0.3524, 0.7484], ["O", 0.101, 0.0173, 0.956], ["O", 0.7289, 0.0453, 0.5461], ["O", 0.3093, 0.6339, 0.7568], ["O", 0.0828, 0.2592, 0.9791], ["O", 0.7307, 0.3363, 0.3925], ["Y", 0.3669, 0.4811, 0.4465], ["O", 0.6883, 0.5249, 0.1713], ["O", 0.0757, 0.7825, 0.9848], ["O", 0.9113, 0.8834, 0.3522], ["Y", 0.4629, 0.012, 0.8731], ["Y", 0.142, 0.3476, 0.1305], ["Tb", 0.0387, 0.5302, 0.3488], ["O", 0.4394, 0.5684, 0.9597], ["Y", 0.0577, 0.0055, 0.3523], ["O", 0.2459, 0.1944, 0.5451], ["O", 0.7181, 0.7753, 0.8371], ["Y", 0.7986, 0.4761, 0.5121]]}, "structure_after_r2scan": {"lattice_angstrom": [[11.918, -0.129, -0.181], [-0.129, 11.795, 0.278], [-0.181, 0.278, 11.064]], "sites_fractional": [["Tb", 0.4792, 0.7056, 0.8194], ["O", 0.3284, 0.08, 0.7486], ["Tb", 0.5756, 0.4165, 0.2951], ["O", 0.3516, 0.6839, 0.4669], ["O", 0.0116, 0.1442, 0.2211], ["O", 0.5792, 0.0323, 0.0574], ["Tb", 0.7332, 0.9268, 0.3617], ["Tb", 0.9072, 0.7471, 0.5335], ["Y", 0.2897, 0.4558, 0.8272], ["Y", 0.467, 0.9096, 0.1584], ["Y", 0.3273, 0.5941, 0.1175], ["Y", 0.694, 0.893, 0.6766], ["Y", 0.4025, 0.2335, 0.657], ["O", 0.1535, 0.8588, 0.7285], ["O", 0.0626, 0.0866, 0.7318], ["O", 0.114, 0.8915, 0.2127], ["Y", 0.2006, 0.1647, 0.8716], ["O", 0.4202, 0.0499, 0.2771], ["Tb", 0.3998, 0.1842, 0.0908], ["O", 0.8661, 0.6024, 0.4009], ["O", 0.1596, 0.6114, 0.2188], ["N", 0.8791, 0.95, 0.9922], ["O", 0.1854, 0.4273, 0.4227], ["O", 0.1961, 0.4879, 0.0136], ["Y", 0.954, 0.1195, 0.0356], ["N", 0.9171, 0.5093, 0.9239], ["Y", 0.5616, 0.7061, 0.5065], ["Y", 0.7006, 0.901, 0.9786], ["O", 0.9101, 0.6562, 0.1609], ["Y", 0.5685, 0.4483, 0.6575], ["O", 0.269, 0.2473, 0.2031], ["N", 0.342, 0.0227, 0.0121], ["Y", 0.0426, 0.5997, 0.0388], ["N", 0.2312, 0.9195, 0.463], ["O", 0.5008, 0.8447, 0.6387], ["Y", 0.4249, 0.9369, 0.4637], ["O", 0.6191, 0.5306, 0.4676], ["O", 0.8629, 0.2496, 0.718], ["N", 0.554, 0.2904, 0.1498], ["Y", 0.6786, 0.1615, 0.1383], ["Y", 0.6312, 0.1842, 0.482], ["O", 0.7483, 0.1188, 0.3153], ["Y", 0.3497, 0.1921, 0.3722], ["O", 0.7382, 0.831, 0.1799], ["Tb", 0.2236, 0.7352, 0.6137], ["O", 0.4192, 0.5189, 0.265], ["O", 0.0051, 0.1411, 0.4772], ["Tb", 0.9, 0.2548, 0.3354], ["O", 0.5411, 0.8519, 0.3468], ["O", 0.6514, 0.0306, 0.817], ["Y", 0.1965, 0.0186, 0.6284], ["N", 0.6675, 0.4234, 0.8393], ["O", 0.4659, 0.1037, 0.5207], ["N", 0.9673, 0.4016, 0.2059], ["O", 0.5868, 0.6241, 0.6942], ["O", 0.8607, 0.5899, 0.6522], ["O", 0.4609, 0.327, 0.4341], ["Y", 0.7113, 0.2297, 0.8208], ["O", 0.3273, 0.7791, 0.1612], ["O", 0.9576, 0.3835, 0.4744], ["O", 0.4975, 0.8391, 0.9542], ["N", 0.3908, 0.2916, 0.9017], ["Y", 0.9386, 0.839, 0.147], ["N", 0.727, 0.7914, 0.5067], ["Y", 0.1119, 0.3057, 0.5554], ["Y", 0.5388, 0.4124, 0.9829], ["Y", 0.9021, 0.0904, 0.6284], ["N", 0.8022, 0.2368, 0.0096], ["Tb", 0.2159, 0.7615, 0.3287], ["Y", 0.8223, 0.4195, 0.0684], ["O", 0.3896, 0.4274, 0.646], ["Tb", 0.7528, 0.6534, 0.2493], ["O", 0.0925, 0.6858, 0.4734], ["Tb", 0.7685, 0.596, 0.8143], ["O", 0.8923, 0.8998, 0.6755], ["Tb", 0.2074, 0.8951, 0.0434], ["Y", 0.9834, 0.3619, 0.8259], ["O", 0.5937, 0.2603, 0.6555], ["Y", 0.0052, 0.9067, 0.8414], ["N", 0.1504, 0.3476, 0.7443], ["O", 0.1016, 0.0271, 0.9604], ["O", 0.7314, 0.0443, 0.5505], ["O", 0.3111, 0.6408, 0.757], ["O", 0.0693, 0.2589, 0.9711], ["O", 0.7292, 0.3321, 0.4016], ["Y", 0.3499, 0.4915, 0.4474], ["O", 0.6784, 0.5157, 0.1486], ["O", 0.0603, 0.778, 0.9861], ["O", 0.9206, 0.8908, 0.3577], ["Y", 0.4656, 0.0068, 0.8717], ["Y", 0.1262, 0.3378, 0.1338], ["Tb", 0.0333, 0.5301, 0.3484], ["O", 0.4363, 0.562, 0.9598], ["Y", 0.0663, 0.0078, 0.3502], ["O", 0.251, 0.1923, 0.534], ["O", 0.7051, 0.771, 0.8442], ["Y", 0.8068, 0.4687, 0.5172]]}, "run_times": ["r²SCAN and HSE06 on the channel's crystal in our DFT code (8 atoms): 8 s on 16 vCPUs (Intel Xeon).", "melt, quench and vibrations of the glass with PET-MAD, 6 runs (97 atoms): 1,461 to 2,241 s each on 4 vCPUs (AMD EPYC).", "r²SCAN relaxation of the glass in our DFT code, 6 runs (97 atoms): 212 to 545 s each on 16 vCPUs (Intel Xeon).", "levels of the glass in our DFT code, once with HSE06 and twice with dielectric-dependent PBE0, 6 runs (97 atoms): 328 to 853 s each on 16 vCPUs (Intel Xeon).", "melt and quench of the insulator on the channel with PET-MAD, 10 runs (273 atoms): 645 to 2,312 s each on 16 vCPUs (AMD EPYC, Intel Xeon).", "r²SCAN relaxation of the stack in our DFT code, 10 runs (369 atoms): 229 to 642 s each on 16 vCPUs (Intel Xeon)."]}